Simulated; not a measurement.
{"about": "The threshold displacement energy is the least kinetic energy that one atom of a crystal has to be given for a defect to be left behind. It decides which ions and electrons damage the crystal in plasma etching, ion implantation and electron microscopy, and it depends strongly on the direction of the kick.", "case": "O, bonded to 6 Mg, in MgO (rock salt structure), kicked in one direction (about 3° off [1 1 1], 53° from pointing at a bonded neighbour)", "series": ["Displacing O, bonded to 6 Mg, in MgO (rock salt structure), as the kick's direction (indexed in cubic axes) changes", "Displacing an atom X, bonded to 6 A, in crystals AX of the rock salt structure, with the kick's direction fixed (about 3° off [1 1 1], 53° from pointing at a bonded neighbour), as the crystal changes"], "method": "Born–Oppenheimer molecular dynamics in r²SCAN, in VASP (plane waves to 400 eV, the PAW files Mg, O_GW_new, the Γ point alone, no spin, and Gaussian smearing of 0.1 eV), in a cell of 184 atoms at the lattice constants of r²SCAN. One atom of the relaxed crystal is given the kick, and our own velocity Verlet integrator moves the atoms on VASP's forces. Friction on the half of the atoms that lie farthest from the kick stands in for the rest of the crystal. A trajectory ends once every atom is back on a site of its own element, though not necessarily its first one, or once the damage has stopped changing. What is left is then relaxed, and counts as damage if an atom is still out of place and the cell lies over 0.5 eV above the perfect one. The kick is raised in strides of 20%, or more while no atom gets far, and the first stride that leaves damage is halved. Where an atom first went over 1.8 bonds and came back, at under two thirds of the threshold, the kicks 9.5% on either side are tried too.", "limits": "The nuclei are classical and start at rest, with no thermal or zero-point motion, which would blur the threshold. The electrons stay in their lowest state without spin, so excited states and doping play no part. The cell as a whole is neutral, though a vacancy and an interstitial in it can take opposite charges. Damage counts as lasting if it's still there at the end, however small the barrier to its healing, so much of it may not survive at room temperature. A stronger kick doesn't always leave more damage, and a narrow window of damage can be missed between the kicks that were tried, or below them.", "tests_of_the_method": "The cell's size, the friction and the rules for ending a trajectory were tested without DFT, on 180 thresholds in eight classical models of Si, diamond, SiC, GaN, CdTe, quartz and MgO, against longer runs in cells of about 4,000 atoms with no friction, and with the damage relaxed in both. Of the thresholds for any damage, 60% were the same and 86% within 20%, but 8% differed by over a factor of 1.5, and those for a vacancy and an interstitial did about as well. In the same models a search in steps of 9.5% found a lower window of damage in a tenth of the cases, a median 30% lower. The PAW files' errors at short range are from two free atoms' energy in r²SCAN, in VASP at 400 eV, less that with all electrons, in PySCF. Of 24 relaxed vacancy–interstitial pairs that were drawn at random (in Al2O3, AlN, GaAs, Ge, MgO, Si3N4, SiC, SiGe, SiO2), and run for 0.5 ps at about 250 K, 24 lasted. ", "lab_check": "In oxides this method missed its check against measurements. It sets r²SCAN's least threshold for a vacancy and an interstitial, over 10 to 16 directions, against one study's least threshold for each atom, as measured by irradiation with electrons: Al in Al2O3, 16.4 against 18 eV (−9%, Radiation Effects 74, 181 (1983)); O in Al2O3, 21.6 against 76 eV (−72%, Radiation Effects 74, 181 (1983)); O in MgO, 19.7 against 49 eV (−60%, J. Chem. Phys. 90, 807 (1989)). Other measurements for O in Al2O3 run from 40 to 90 eV. The median error is 60%, against a pass mark of 25%. Of the 3 pairs whose measured values differ by a factor of 1.5 or more, 3 are in the right order, against a mark of 80%, and the error in their log ratios is 81% of those ratios' size, against a mark of 50%. That is 3 of the 6 atoms that were planned, and the rest were left out for their cost and their little use in chips. Our damage may be among any element and has to last only a picosecond or less, whereas a measurement is put down to one element, and sees only defects that last far longer. The cause of the miss isn't known. These lowest pairs were each run for 0.5 ps at about 280 K and at 890 K. That of O in Al2O3 healed in one of its two runs, but the next lowest, at 23.7 eV, lasted, as did the other two.", "crystal_in_r²SCAN": {"name": "MgO (rock salt structure)", "axes_in_which_directions_are_indexed_Å": {"a": [4.195, 0.0, 0.0], "b": [0.0, 4.195, 0.0], "c": [0.0, 0.0, 4.195]}, "volume_per_atom_Å³": 9.23, "masses_Da": {"Mg": 24.3, "O": 16.0}, "shortest_distance_between_the_supercell's_images_Å": 12.9, "the_struck_atom's_bonds_Å": {"Mg": [2.1, 2.1, 2.1, 2.1, 2.1, 2.1]}, "the_struck_atom's_Bader_charge": -1.66, "mean_Bader_charges": {"Mg": 1.66, "O": -1.66}}, "direction": {"name": "about 3° off [1 1 1], 53° from pointing at a bonded neighbour", "unit_vector": [0.588, 0.535, 0.606], "atoms_near_its_line": [{"element": "Mg", "ahead_Å": 1.12, "aside_Å": 1.77}, {"element": "Mg", "ahead_Å": 1.23, "aside_Å": 1.7}, {"element": "Mg", "ahead_Å": 1.27, "aside_Å": 1.67}, {"element": "O", "ahead_Å": 2.36, "aside_Å": 1.8}, {"element": "O", "ahead_Å": 2.39, "aside_Å": 1.75}, {"element": "O", "ahead_Å": 2.51, "aside_Å": 1.59}, {"element": "Mg", "ahead_Å": 3.63, "aside_Å": 0.19}, {"element": "O", "ahead_Å": 4.75, "aside_Å": 1.96}, {"element": "O", "ahead_Å": 4.86, "aside_Å": 1.66}, {"element": "O", "ahead_Å": 4.9, "aside_Å": 1.55}]}, "threshold_displacement_energy_in_r²SCAN": {"for_any_lasting_damage": {"eV": 64.5, "between_eV": [61.6, 67.5]}, "for_a_vacancy_and_an_interstitial": {"eV": 64.5, "between_eV": [61.6, 67.5]}, "about": "Each is the middle of the two kicks that it lies between. The second needs an empty site: one that is left over when as many sites as possible are each given an atom of their own, within 0.8 of their shortest bond, or 0.65 for an atom of another element that has a nearer site. The second is usually sought up to three times the first, or 153 eV. The first also counts switched bonds and swapped atoms, if they cost over 0.5 eV. Either counts damage among any of the crystal's elements, and not only the struck one."}, "kicks_tried_in_r²SCAN": [{"kick_eV": 11.9, "outcome": "no damage: the crystal healed", "farthest_move_of_the_struck_atom_Å": 1.64, "most_kinetic_energy_of_another_atom_eV": 0.9, "fs": 94, "steps": 41, "drift_in_energy_as_percent_of_the_kick": 3.0}, {"kick_eV": 14.3, "outcome": "no damage: the crystal healed", "farthest_move_of_the_struck_atom_Å": 1.84, "most_kinetic_energy_of_another_atom_eV": 1.2, "fs": 94, "steps": 44, "drift_in_energy_as_percent_of_the_kick": 2.8}, {"kick_eV": 17.2, "outcome": "no damage: the crystal healed", "farthest_move_of_the_struck_atom_Å": 2.01, "most_kinetic_energy_of_another_atom_eV": 1.6, "fs": 89, "steps": 46, "drift_in_energy_as_percent_of_the_kick": 3.0}, {"kick_eV": 20.6, "outcome": "no damage: the crystal healed", "farthest_move_of_the_struck_atom_Å": 2.19, "most_kinetic_energy_of_another_atom_eV": 1.9, "fs": 62, "steps": 39, "drift_in_energy_as_percent_of_the_kick": 1.5}, {"kick_eV": 24.8, "outcome": "no damage: the crystal healed", "farthest_move_of_the_struck_atom_Å": 2.34, "most_kinetic_energy_of_another_atom_eV": 5.2, "fs": 88, "steps": 59, "drift_in_energy_as_percent_of_the_kick": 0.5}, {"kick_eV": 29.7, "outcome": "no damage: the crystal healed", "farthest_move_of_the_struck_atom_Å": 2.45, "most_kinetic_energy_of_another_atom_eV": 9.5, "fs": 100, "steps": 69, "drift_in_energy_as_percent_of_the_kick": 0.2}, {"kick_eV": 35.7, "outcome": "no damage: the crystal healed", "farthest_move_of_the_struck_atom_Å": 2.55, "most_kinetic_energy_of_another_atom_eV": 14.9, "fs": 103, "steps": 78, "drift_in_energy_as_percent_of_the_kick": 0.1}, {"kick_eV": 42.8, "outcome": "no damage: the crystal healed", "farthest_move_of_the_struck_atom_Å": 2.64, "most_kinetic_energy_of_another_atom_eV": 21.0, "fs": 120, "steps": 88, "drift_in_energy_as_percent_of_the_kick": 0.1}, {"kick_eV": 51.4, "outcome": "no damage: the crystal healed", "farthest_move_of_the_struck_atom_Å": 2.72, "most_kinetic_energy_of_another_atom_eV": 28.2, "fs": 124, "steps": 101, "drift_in_energy_as_percent_of_the_kick": 0.7}, {"kick_eV": 61.6, "outcome": "no damage: the crystal healed", "farthest_move_of_the_struck_atom_Å": 2.8, "most_kinetic_energy_of_another_atom_eV": 36.4, "fs": 145, "steps": 122, "drift_in_energy_as_percent_of_the_kick": 0.8}, {"kick_eV": 67.5, "outcome": "damage (empty sites: 1 O; atoms between sites or sharing one: 2 O)", "farthest_move_of_the_struck_atom_Å": 3.19, "most_kinetic_energy_of_another_atom_eV": 41.1, "stored_energy_eV": 10.05, "fs": 396, "steps": 202, "drift_in_energy_as_percent_of_the_kick": 0.1}, {"kick_eV": 74.0, "outcome": "damage (empty sites: 1 Mg and 1 O; atoms between sites or sharing one: 2 Mg and 2 O)", "farthest_move_of_the_struck_atom_Å": 3.19, "most_kinetic_energy_of_another_atom_eV": 46.2, "stored_energy_eV": 19.75, "fs": 442, "steps": 208, "drift_in_energy_as_percent_of_the_kick": 0.5}], "course_of_the_weakest_damaging_kick_in_r²SCAN": {"kick_eV": 67.5, "columns": ["fs", "the struck atom's distance from its site, Å", "its kinetic energy, eV", "the cell's potential energy, eV"], "rows": [[2.76, 0.78, 63.77, 3.75], [3.96, 1.11, 60.53, 6.95], [5.61, 1.55, 55.62, 11.61], [8.2, 2.19, 47.84, 18.35], [12.21, 2.82, 4.79, 34.18], [18.66, 2.79, 7.1, 21.55], [28.15, 2.69, 1.65, 38.88], [41.48, 2.66, 0.94, 42.52], [63.78, 2.7, 0.05, 46.34], [93.21, 2.92, 0.64, 39.37], [138.66, 2.91, 0.0, 26.78], [208.02, 2.65, 0.15, 26.69], [313.99, 2.76, 0.13, 21.45]], "highest_potential_energy": {"eV": 47.63, "as_percent_of_the_kick": 71, "fs": 52.7, "the_struck_atom's_distance_from_its_site_Å": 2.7}, "most_kinetic_energy_of_another_atom": {"element": "Mg", "eV": 41.11, "fs": 14.9}, "closest_approaches_Å": {"Mg–Mg": 1.65, "Mg–O": 1.02, "O–O": 1.2}, "error_of_the_PAW_files_for_two_free_atoms_that_close_as_percent_of_the_kick": {"Mg–Mg": -0.2, "Mg–O": 0.8, "O–O": 0.2}}, "what_it_leaves_in_r²SCAN": {"kick_eV": 67.5, "the_struck_atom_ends": "on another site of its own element, 2.9 Å from its start", "empty_sites": [{"element": "O", "from_the_struck_atom's_site_Å": 0.0}], "atoms_out_of_place": 2, "those_atoms": [{"atom": "another O (number 53)", "moved_Å": 2.41, "nearest_site": "O", "from_that_site_Å": 0.71, "from_the_nearest_empty_site_or_its_periodic_image_Å": 4.47, "shares_that_site_with_number": 149, "neighbours_Å": [["O", 1.42], ["Mg", 1.92], ["Mg", 1.92], ["Mg", 1.92]]}, {"atom": "another O (number 149)", "moved_Å": 0.71, "nearest_site": "O", "from_that_site_Å": 0.71, "from_the_nearest_empty_site_or_its_periodic_image_Å": 5.81, "shares_that_site_with_number": 53, "neighbours_Å": [["O", 1.42], ["Mg", 1.92], ["Mg", 1.92], ["Mg", 1.93]]}], "atoms_that_took_a_like_atom's_site": 1, "stored_energy_eV": 10.05, "stored_as_percent_of_the_kick": 15}, "energies_by_method": {"about": "Single points in VASP, without spin, on the r²SCAN structures from the kick of 67.5 eV, each less the perfect cell's energy in the same method. They show how far the methods agree on the energies behind the threshold, and aren't thresholds themselves.", "potential_energy_of_its_highest_frame": {"r²SCAN": {"eV": 47.62}, "PBEsol": {"eV": 45.05, "percent_over_r²SCAN": -5.4}, "RPBE": {"eV": 47.27, "percent_over_r²SCAN": -0.7}, "HSE06": {"eV": 47.81, "percent_over_r²SCAN": 0.4}, "with_other_settings": {"r²SCAN on four k-points": {"eV": 47.64, "percent_over_r²SCAN": 0.0}}, "the_methods_agree_on_its_sign": true}, "energy_stored_in_the_relaxed_damage": {"r²SCAN": {"eV": 10.05}, "PBEsol": {"eV": 9.31, "percent_over_r²SCAN": -7.4}, "RPBE": {"eV": 9.8, "percent_over_r²SCAN": -2.5}, "HSE06": {"eV": 9.68, "percent_over_r²SCAN": -3.8}, "with_other_settings": {"r²SCAN on four k-points": {"eV": 10.09, "percent_over_r²SCAN": 0.4}}, "the_methods_agree_on_its_sign": true}, "spin": "In r²SCAN, a start from parallel moments on the atoms around the damage finds no lower state with spin."}, "projectiles_from_r²SCAN's_threshold_for_any_damage": {"about": "The least energy with which each could hand a free atom of this element 64.5 eV, in one head-on collision. These aren't a real ion's thresholds: it loses energy on its way in and pushes on several atoms at once, but in a compound can hand on more by way of another element's atom.", "ions_eV": {"H": 289.0, "He": 101.0, "B": 67.0, "F": 65.0, "Ar": 79.0, "As": 111.0, "Xe": 167.0}, "electron_keV": 350.0}, "structures": {"about": "Lengths are in Å, positions are Cartesian, and atoms are counted from 0.", "primitive_cell": {"symbols": ["Mg", "O"], "cell": [[0.0, 2.0975, 2.0975], [2.0975, 0.0, 2.0975], [2.0975, 2.0975, 0.0]], "positions": [[0.0, 0.0, 0.0], [2.0975, 2.0975, 2.0975]]}, "struck_atom_of_the_primitive_cell": 1, "supercell_in_primitive_vectors": [[5, -2, -3], [3, 3, -2], [4, -2, 2]], "struck_atom_of_the_supercell": {"number": 1, "starts_at": [2.098, 2.098, 2.098]}, "supercell_after_the_kick_of_67.5_eV": {"symbols": ["Mg", "O", "Mg", "O", "Mg", "O", "Mg", "O", "Mg", "O", "Mg", "O", "Mg", "O", "Mg", "O", "Mg", "O", "Mg", "O", "Mg", "O", "Mg", "O", "Mg", "O", "Mg", "O", "Mg", "O", "Mg", "O", "Mg", "O", "Mg", "O", "Mg", "O", "Mg", "O", "Mg", "O", "Mg", "O", "Mg", "O", "Mg", "O", "Mg", "O", "Mg", "O", "Mg", "O", "Mg", "O", "Mg", "O", "Mg", "O", "Mg", "O", "Mg", "O", "Mg", "O", "Mg", "O", "Mg", "O", "Mg", "O", "Mg", "O", "Mg", "O", "Mg", "O", "Mg", "O", "Mg", "O", "Mg", "O", "Mg", "O", "Mg", "O", "Mg", "O", "Mg", "O", "Mg", "O", "Mg", "O", "Mg", "O", "Mg", "O", "Mg", "O", "Mg", "O", "Mg", "O", "Mg", "O", "Mg", "O", "Mg", "O", "Mg", "O", "Mg", "O", "Mg", "O", "Mg", "O", "Mg", "O", "Mg", "O", "Mg", "O", "Mg", "O", "Mg", "O", "Mg", "O", "Mg", "O", "Mg", "O", "Mg", "O", "Mg", "O", "Mg", "O", "Mg", "O", "Mg", "O", "Mg", "O", "Mg", "O", "Mg", "O", "Mg", "O", "Mg", "O", "Mg", "O", "Mg", "O", "Mg", "O", "Mg", "O", "Mg", "O", "Mg", "O", "Mg", "O", "Mg", "O", "Mg", "O", "Mg", "O", "Mg", "O", "Mg", "O", "Mg", "O", "Mg", "O"], "cell": [[-10.4877, 4.1951, 6.2926], [2.0975, 2.0975, 12.5853], [0.0, 12.5853, 4.1951]], "positions": [[0.0, 0.0, 0.0], [4.12, 2.18, 4.19], [-0.01, 2.1, 2.1], [2.07, 4.23, 4.2], [0.0, 6.3, 2.1], [2.1, 8.39, 4.2], [-2.1, 2.1, 4.2], [0.0, 4.2, 6.3], [-0.01, 4.21, 4.2], [2.09, 6.3, 6.3], [-0.01, 2.1, 6.3], [2.1, 4.19, 8.38], [-4.2, 4.2, 4.19], [-2.1, 6.29, 6.29], [-2.1, 6.3, 4.19], [0.0, 8.39, 6.3], [0.0, 8.39, 4.2], [2.09, 10.48, 6.29], [-2.09, 4.2, 6.29], [0.0, 6.29, 8.39], [0.0, 6.3, 6.3], [2.09, 8.39, 8.39], [0.01, 4.2, 8.38], [2.1, 6.3, 10.48], [-6.32, 4.2, 6.27], [-4.2, 6.37, 8.31], [-4.2, 6.32, 6.27], [-2.09, 8.4, 8.39], [-2.1, 8.39, 6.29], [0.0, 10.48, 8.39], [0.0, 10.48, 6.29], [2.05, 12.58, 8.4], [-4.21, 4.21, 8.25], [-2.11, 6.29, 10.49], [-2.11, 6.3, 8.39], [0.0, 8.39, 10.49], [0.0, 8.39, 8.39], [2.1, 10.49, 10.49], [-1.94, 4.19, 10.5], [0.01, 6.3, 12.58], [0.01, 6.3, 10.49], [2.1, 8.39, 12.58], [0.03, 4.19, 12.61], [2.09, 6.31, 14.68], [-8.4, 6.3, 6.27], [-6.3, 8.41, 8.39], [-6.3, 8.39, 6.29], [-4.19, 10.5, 8.39], [-4.19, 10.49, 6.29], [-2.09, 12.59, 8.4], [-2.09, 12.58, 6.3], [-0.01, 14.69, 8.41], [-8.42, 4.18, 8.36], [-4.61, 4.61, 10.09], [-6.29, 6.31, 8.38], [-4.2, 8.43, 10.49], [-4.2, 8.42, 8.36], [-2.09, 10.49, 10.49], [-2.1, 10.49, 8.39], [0.0, 12.59, 10.49], [-0.01, 12.59, 8.39], [2.09, 14.68, 10.49], [-6.45, 4.21, 10.47], [-4.19, 6.28, 12.58], [-4.21, 6.45, 10.48], [-2.1, 8.39, 12.58], [-2.08, 8.4, 10.49], [0.0, 10.48, 12.58], [0.0, 10.49, 10.49], [2.1, 12.58, 12.58], [-4.18, 4.18, 12.72], [-2.1, 6.3, 14.69], [-2.09, 6.28, 12.59], [0.0, 8.39, 14.68], [0.0, 8.39, 12.59], [2.1, 10.48, 14.68], [-2.07, 4.19, 14.71], [0.0, 6.3, 16.78], [0.0, 6.3, 14.68], [2.09, 8.4, 16.78], [-8.4, 8.42, 8.39], [-6.3, 10.5, 10.49], [-6.29, 10.49, 8.39], [-4.19, 12.58, 10.49], [-4.19, 12.58, 8.39], [-2.1, 14.69, 10.5], [-8.42, 6.33, 10.5], [-6.29, 8.4, 12.59], [-6.33, 8.42, 10.48], [-4.2, 10.49, 12.59], [-4.19, 10.5, 10.49], [-2.1, 12.58, 12.58], [-2.09, 12.59, 10.49], [0.0, 14.68, 12.58], [-6.3, 6.29, 12.57], [-4.2, 8.39, 14.68], [-4.2, 8.4, 12.6], [-2.09, 10.48, 14.68], [-2.09, 10.48, 12.58], [0.03, 12.56, 14.68], [0.0, 12.58, 12.59], [2.1, 14.68, 14.67], [-4.19, 6.3, 14.69], [-2.1, 8.4, 16.77], [-2.09, 8.39, 14.68], [0.01, 10.48, 16.78], [0.01, 10.48, 14.68], [2.1, 12.58, 16.78], [-8.39, 12.58, 8.39], [-6.29, 14.68, 10.48], [-6.29, 14.68, 8.4], [-4.2, 16.78, 10.45], [-8.4, 10.5, 10.49], [-6.29, 12.59, 12.59], [-6.3, 12.59, 10.49], [-4.2, 14.69, 12.59], [-4.2, 14.67, 10.48], [-2.11, 16.78, 12.6], [-8.39, 8.4, 12.59], [-6.3, 10.48, 14.68], [-6.3, 10.49, 12.59], [-4.19, 12.54, 14.68], [-4.19, 12.57, 12.58], [-2.02, 14.6, 14.69], [-2.09, 14.68, 12.61], [0.04, 16.78, 14.68], [-8.39, 6.29, 14.68], [-6.3, 8.39, 16.77], [-6.3, 8.39, 14.68], [-4.2, 10.48, 16.78], [-4.2, 10.48, 14.68], [-2.09, 12.57, 16.78], [-2.07, 12.56, 14.69], [0.02, 14.67, 16.79], [0.03, 14.65, 14.69], [2.1, 16.78, 16.77], [-6.3, 6.29, 16.77], [-4.2, 8.4, 18.85], [-4.2, 8.4, 16.77], [-2.1, 10.51, 18.86], [-2.09, 10.49, 16.78], [0.0, 12.58, 18.88], [0.01, 12.58, 16.78], [2.09, 14.67, 18.88], [-8.39, 14.68, 10.48], [-6.37, 16.78, 12.51], [-8.39, 12.59, 12.58], [-6.29, 14.69, 14.68], [-6.3, 14.69, 12.58], [-3.78, 16.37, 15.08], [-8.39, 10.49, 14.68], [-6.3, 12.58, 16.77], [-6.31, 12.57, 14.68], [-4.19, 14.6, 16.86], [-4.18, 14.53, 14.69], [-2.02, 16.77, 16.86], [-8.38, 8.39, 16.77], [-6.3, 10.5, 18.86], [-6.3, 10.49, 16.77], [-4.2, 12.57, 18.9], [-4.19, 12.56, 16.81], [-2.08, 14.67, 18.9], [-2.08, 14.67, 16.79], [0.02, 16.78, 18.9], [-8.4, 14.67, 14.68], [-6.28, 16.78, 16.77], [-8.39, 12.59, 16.78], [-6.29, 14.68, 18.88], [-6.27, 14.68, 16.78], [-4.19, 16.78, 18.91], [-8.39, 10.49, 18.88], [-6.3, 12.59, 20.97], [-6.29, 12.59, 18.87], [-4.2, 14.68, 20.98], [-4.19, 14.66, 18.9], [-2.09, 16.78, 20.98], [-8.4, 16.78, 16.79], [-6.29, 18.87, 18.87], [-8.39, 14.68, 18.88], [-6.29, 16.78, 20.97], [-6.3, 16.78, 18.89], [-4.2, 18.88, 20.97], [-8.38, 16.77, 20.98], [-6.31, 18.87, 23.04]]}}, "run_times": ["r²SCAN relaxation of the crystal's own cell in VASP (2 atoms): 17 s on 16 vCPUs (AMD EPYC).", "r²SCAN relaxation in VASP (184 atoms): 409 s on 32 vCPUs (AMD EPYC).", "a leg of a r²SCAN trajectory in VASP, 26 runs (184 atoms): 351 to 3,867 s each on 32 vCPUs (AMD EPYC, Intel Xeon).", "r²SCAN relaxation after a trajectory, in VASP, 2 runs (184 atoms): 506 to 1,060 s each on 32 vCPUs (AMD EPYC, Intel Xeon).", "single points in VASP (r²SCAN, PBEsol, RPBE), 3 runs (184 atoms): 143 to 635 s each on 32 vCPUs (AMD EPYC).", "single point in VASP (r²SCAN), 4 runs (184 atoms): 138 to 1,037 s each on 32 vCPUs (AMD EPYC, Intel Xeon).", "single points in VASP (r²SCAN, HSE06), 3 runs (184 atoms): 754 to 1,775 s each on 32 vCPUs (AMD EPYC).", "r²SCAN single point in VASP, with Bader's charges by critic2 (184 atoms): 137 s on 32 vCPUs (AMD EPYC)."]}